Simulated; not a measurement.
{"formula": "Sr2TcO4", "space_group": "I4/mmm", "property": "magnetocrystalline anisotropy and orbital moments", "method": {"name": "r²SCAN with spin–orbit coupling, in the projected form, by second variation", "program": "dft", "known_error": "On insulators with first-row d³ or high-spin d⁵ ions in our tests, it missed the measured anisotropy by up to 0.35 meV per magnetic atom. On eight of those in the DFT code, second variation missed by up to 0.13 meV, which was half of that crystal's measured value, and gave the wrong sign for one with a tiny anisotropy. r²SCAN has no unique form for spins that can tilt. On 60 random magnets with small cells, in the DFT code but with older PAW data and coarser k-meshes, the spin–orbit part in its multicollinear form, which we trust less, differed from the projected form's by a median of 21%, and had the other sign for 6. In the projected form, second variation came within 10% of self-consistent runs for 56 of the 58 of those that had both."}, "notes": ["In the calculated order, spins are opposed in all of the Tc–Tc pairs at 3.92 Å and in none at 5.55 Å. The real crystal's pattern can be another.", "With 4d and 5d ions we have set three insulators against measurements, whose sizes are uncertain by a factor of two or three. For SrRu₂O₆ and NaOsO₃ r²SCAN gave the measured easy axis, but a smaller size, by up to about five times, or fifteen with canting left out. For (NH₄)₂ReF₆, with rubidium standing in for its ammonium, it gave about twice the size that a powder's susceptibility suggests, and the other sign.", "The anisotropy is for 0 K, and includes the dipolar energy. We haven't tested the orbital moments against measurements.", "An element's sites are numbered as they come in the structure.", "The remaining notes are on the crystal's structure and ground state.", "r²SCAN can choose the wrong magnetic order, or give one to a crystal that really has none."], "caution": "The crystal's structure or ground state is in some doubt; see the notes after the results.", "values": {"anisotropy_constant_MJ_per_m3": 0.007, "anisotropy_energy_meV_per_magnetic_atom": 0.0043, "easy_axis": "[1 −1 0]", "hard_axis": "c", "direction_is_clear_of_the_known_error": false, "orbital_moments_μB": {"spins along [1 −1 0]": {"Tc": -0.035, "O2": 0.005}, "spins along [110]": {"Tc": -0.035, "O2": 0.005}}}, "structure": {"cell": {"a": 3.925, "c": 12.677}, "sites": [["Sr", "4e", 0, 0, 0.3538], ["Tc", "2a", 0, 0, 0], ["O", "4c", 0, 0.5, 0], ["O", "4e", 0, 0, 0.1619]], "relaxed_in": "r²SCAN", "starting_structure": "a calculated one from the Materials Project"}, "ground_state": {"method": "r²SCAN", "program": "dft", "energy_above_hull_meV_per_atom": 0, "magnetic_order": "antiferromagnetic"}, "notes_on_the_results": {"notes": ["Spin–orbit coupling is added to the collinear state by second variation. In r²SCAN the spin moments within atomic spheres are Tc ±1.48, O2 ±0.05 μB. Without spin–orbit coupling, and on a rough k-mesh, the gap is about 1.6 eV.", "The easiest direction comes out as [1 −1 0]. Spins along [110] cost 0.0043 meV per magnetic atom more, and along c, the hardest, 0.0165. The barrier between the first two is K = 0.0070 MJ/m³, to within about 0.0003 from the k-points and their smearing. K is less than semilocal functionals usually miss by in an insulator, so which direction is easier isn't settled. The order has less symmetry than the crystal, and this is for the domain whose spins are reversed by the shortest step along [1 −1 1] and kept by that along [111].", "In meV per magnetic atom, the energy along [110] less that along [1 −1 0] is made of +0.0049 from spin–orbit coupling in second variation and −0.0007 from the dipolar fields between the atoms (without a sample's shape). Half the change in each element's spin–orbit energy is Sr +0.0003, Tc +0.0046, O +0.0000. That splits what two elements cause together equally between them, and would add up to the first part if second order were exact.", "Orbital moments are means over a site's atoms, projected on orthogonalised (Löwdin) atomic orbitals, in second variation, and positive where parallel to the atom's spin.", "The dipolar part is summed over the spin density of the run without spin–orbit coupling. It leaves out each atom's field on itself, taking an atom to be all the points that lie nearest to it.", "In its projected form, r²SCAN sees the spin density only along the direction that is being tested, so a tilt of the spins away from that direction has no exchange field.", "The finest k-mesh has 384 points, with a smearing of 0.05 eV. The directions are compared by their free energies at that smearing. The PAW data and the cutoff, of 594 eV, are the defaults of the DFT code.", "The remaining notes are on the crystal's structure and ground state.", "Without a U, the gap in r²SCAN of a compound with moments on an open d shell can be several times too narrow."]}, "run_times": {"this_property": ["r²SCAN single point (14 atoms, 48 k-points, spin-polarised): 24 s on 4 vCPUs (Intel Xeon).", "NumPy and SciPy, dipolar sum over the spin density: 10 s on 4 vCPUs (Intel Xeon).", "r²SCAN single point with force-theorem magnetic anisotropy, continued from the converged state, 2 runs (14 atoms, 48 k-points, spin-polarised): 71 s and 3.5 min (384-point k-mesh for the non-self-consistent bands) on 4 vCPUs (Intel Xeon).", "Together these used 21 vCPU-minutes."]}}